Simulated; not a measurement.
{"formula": "BeSiAs2", "space_group": "I-42d", "property": "point defect", "of": {"defect": "P on Si's site"}, "method": {"name": "r²SCAN supercell at one k-point, searched from several starting structures in PBEsol, corrected for its size, and set against HSE06's band edges", "program": "VASP 6.6.1, with our DFT code for the band edges and the permittivity, and pydefect 0.10.1 for the correction", "known_error": "Twenty donors' levels were 0.15 eV from measured ones on average, but the seven deeper than 0.1 eV were 0.4 off and the worst 1.4; formation energies were 0.5 eV off for Schottky and Frenkel pairs, nearly all in halides, and a like calculation of neutral oxygen vacancies was 0.8 eV off."}, "notes": ["Charges from +1 to −1 were calculated, in a supercell of 48 atoms whose images lie 10.0 Å apart. There, at one mean-value k-point, away from Γ, VASP relaxed seven defect structures with PBEsol, and then, with r²SCAN, the best at each charge that the defect held. A relaxation stops, often at its first step in the second functional, once it is predicted to gain under 4 meV more in the first or 8 meV in the second, and that gain is counted. One that runs out of steps may have up to 50 meV left. The size correction (after Kumagai and Oba) uses a static permittivity of 10.5 to 10.8 by axis.", "Only the nearest neighbours are listed, so longer bonds may be left out.", "The remaining notes are on the crystal's structure and ground state.", "The gap in r²SCAN is typically 20 to 30% too narrow, by our tests."], "caution": "Some of these results are doubtful; see the notes after them.", "structure": {"cell": {"a": 5.334, "c": 10.646}, "sites": [["Be", "4a", 0, 0, 0], ["Si", "4b", 0, 0, 0.5], ["As", "8d", 0.2331, 0.25, 0.125]], "relaxed_in": "r²SCAN", "starting_structure": "a calculated one from the Materials Project"}, "values": {"host_band_gap_eV": 1.66, "stable_charges": [1, 0], "transition_levels": [{"charges": "+1/0", "above_valence_band_eV": 1.27, "below_conduction_band_eV": 0.39}], "formation_energy_with_fermi_level_at_valence_band_top_eV": {"+1": 0.22, "0": 1.49, "-1": 3.15}, "formation_energy_with_fermi_level_in_mid_gap_eV": 1.05, "growth_for_these_energies": {"favours_the_defect": "most", "chemical_potentials_from_elements_at_0_K_eV": {"P": -0.31, "Si": -0.47}, "in_equilibrium_with": ["elemental As", "solid BeAs₂ (structure by analogy)", "solid BeSiP₂ from the Materials Project"]}, "unpaired_electrons": {"+1": 0, "0": 1}, "capture_of_a_carrier": {"charge_before": 0, "captures": "hole", "zero_phonon_line_eV": 1.27, "relaxation_energy_eV": 0.15, "mean_phonon_energy_meV": 36, "huang_rhys_factor": 4.1, "classical_barrier_to_nonradiative_capture_eV": 2.14, "emission_peak_if_radiative_eV": 1.12, "emission_width_at_300_K_eV": 0.22}}, "ground_state": {"method": "r²SCAN", "program": "our DFT code", "energy_above_hull_meV_per_atom": 0, "magnetic_order": "none"}, "notes_on_the_results": {"notes": ["Aligned by the mean electrostatic potential, HSE06's valence-band top lies 0.24 eV below r²SCAN's, and its conduction-band bottom 0.10 eV above r²SCAN's, whose gap is 1.32 eV with the supercell's settings. Unless it is said below, a deep level stays put while those edges move, so its depth changes by that edge's shift.", "No negative state was found to be stable in the gap (though the crossing (0/−1) lies only 0.01 eV inside the conduction band).", "At a charge of +1, it has 4 As at 2.36 Å, where Si had 4 As at 2.36 Å. At a charge of 0, with one unpaired electron and 68% of the atoms' spin on one P and three As, it has 4 As at 2.39 to 2.42 Å, where Si had 4 As at 2.36 Å.", "At a charge of 0 the defect can capture a hole from the valence-band top, which frees 1.27 eV. The atoms then move, by 1.5 amu^½ Å in mass-weighted distance, and give 0.15 eV to phonons, so the emission peaks at 1.12 eV. By the forces that set off that motion, the phonons' mean energy is 36 meV, and so the Huang–Rhys factor is 4.1. That makes the band 0.17 eV wide at half its height in the cold, and 0.22 eV at 300 K. The two states' parabolas cross 2.1 eV up, which is the classical barrier to capture without light. Any error in HSE06's gap passes into these energies. Stiff modes rule the phonons' mean energy, so the Huang–Rhys factor is a lower bound. In our tests in GaN, this method's emission peaks were 0.15 to 0.9 eV too low.", "These further numbers aren't settled. At a charge of 0 the search for a trapped electron found one that is bound by 0.50 eV, but only 20% of it lies on its leading atom. The distortion that traps the electron costs 0.17 eV, so that its light would peak at 0.98 eV."]}, "run_times": {"this_property": ["Our DFT code, r²SCAN single point (8 atoms, 75 k-points): 7 s on 4 vCPUs (AMD EPYC).", "Our DFT code, HSE06 single point with band energies (8 atoms, 5×5×5 k-mesh, bands at 2 k-points): 38 s on 16 vCPUs (AMD EPYC).", "Our DFT code, r²SCAN single point with band energies (8 atoms, 147 k-points, bands at 4 k-points): 8 s on 4 vCPUs (AMD EPYC).", "Our DFT code, r²SCAN DFPT Γ-point phonons, permittivity and Born charges with their ground state (8 atoms, 147 k-points, further k-points of its own for the field's response): 25 s on 16 vCPUs (AMD EPYC).", "pydefect, finite-size charge corrections, 12 runs: 2 to 3 s each on 4 vCPUs, summing to 29 s.", "Its runs, timed or not, include those on the perfect crystal, and any on an element, but not those behind its hull of competing phases."]}}